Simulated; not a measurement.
{"formula": "TiPd8Sb2", "space_group": "C2/m", "property": "Bader charges", "method": {"name": "r²SCAN, with Bader's analysis of the density", "program": "our DFT code", "known_error": "In our tests on over 100 crystals, our DFT code's and VASP's mean charges of an element differed by 0.01 e in the median, and by about 0.3 e at most, in perchlorates, where our DFT code's match a calculation with all the electrons."}, "notes": ["Sites are numbered by element in the order of the structure's list, and are given only where an element's atoms differ by 0.05 e or more.", "A Bader charge is not an oxidation state: in a salt it's usually smaller, and in an alloy it also counts how the atoms share the space.", "Our own script averages the atoms' charges, and gives any maximum of the density on a bond between two like atoms of a non-metal or metalloid to those atoms.", "Electrons between the atoms, as in an electride, count as an atom's unless the density has a maximum there.", "The values leave out spin–orbit coupling."], "structure": {"cell": {"a": 14.772, "b": 4.047, "c": 6.431, "beta": 111.11}, "sites": [["Ti", "2a", 0, 0, 0], ["Pd", "4i", 0.088, 0, 0.4466], ["Pd", "4i", 0.1708, 0, 0.9297], ["Pd", "4i", 0.3523, 0, 0.7864], ["Pd", "4i", 0.4657, 0, 0.2439], ["Sb", "4i", 0.3037, 0, 0.3339]], "relaxed_in": "r²SCAN", "starting_structure": "a calculated one from the Alexandria database"}, "values": {"mean_charges_e": {"Ti": 1.6, "Pd": -0.34, "Sb": 0.56}, "charges_of_unlike_sites_e": {"Pd1": -0.33, "Pd2": -0.34, "Pd3": -0.32, "Pd4": -0.38}, "mean_basin_volumes_Å3": {"Ti": 9.8, "Pd": 16.7, "Sb": 17.9}}, "ground_state": {"method": "r²SCAN", "program": "our DFT code", "energy_above_hull_meV_per_atom": 43, "magnetic_order": "none"}, "run_times": {"this_property": ["Our DFT code, r²SCAN single point with Bader charges (11 atoms, 512 k-points): 23 s on 16 vCPUs (Intel Xeon)."]}}